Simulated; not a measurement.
{"formula": "Sr2V0.75Cr0.25O4", "space_group": "I4/mmm", "property": "random alloy", "of": {"alloy": "Sr2V1-xCrxO4", "x": 0.25}, "method": {"name": "r²SCAN+U (U = 1 eV on V and 1 eV on Cr) on a special quasirandom cell of 112 atoms, at 0 K and without the entropy of mixing; the gap is HSE06's without spin–orbit coupling, from that cell's highest filled level to its lowest empty one", "program": "The DFT code, and icet 4.0 for the arrangement", "known_error": "In our tests on 44 magnetic insulators of 3d metals, HSE06 missed the measured gap, mostly an edge of absorption, by 0.7 eV on average, and was usually too wide."}, "notes": ["The gap is that of one small arrangement, whose outermost levels may lie on a few atoms, so it can differ in a larger cell.", "In our tests two codes' mixing energies differed by up to 1.3 meV per atom, which here would be 0.05 eV in the interaction parameter.", "HSE06 can hold up the moments of an open d shell, and open a false gap in a compound that is really a metal, or make a real gap far too wide.", "r²SCAN+U can choose the wrong magnetic order for an end member, or give one to a crystal that really has none.", "The cell holds only 4 Cr atoms, so it is a rough stand-in for a random alloy.", "The distances are means over each shared site's 6 nearest atoms.", "The formation energy is relative to fcc Sr (ferromagnetic in r²SCAN, unlike the real metal; the moments lower that metal by about 8 meV per Sr atom), V's fitted energy, Cr's fitted energy and O₂'s fitted energy."], "caution": "Some of these results are doubtful; see the notes after them.", "structure": {"cell": {"a": 3.861, "c": 12.428}, "sites": [["Sr", "4e", 0, 0, 0.3572], [{"V": 0.75, "Cr": 0.25}, "2a", 0, 0, 0], ["O", "4c", 0, 0.5, 0], ["O", "4e", 0, 0, 0.1559]], "relaxed_in": "r²SCAN+U", "starting_structure": "one between the relaxed Sr2VO4 and Sr2CrO4, both begun in the structure of Sr2VO4, which is a measured one from the Crystallography Open Database"}, "values": {"band_gap_eV": 1.76, "mixing_energy_meV_per_atom": -24.0, "interaction_parameter_eV_per_shared_site": -0.897, "formation_energy_eV_per_atom": -2.981, "net_spin_moment_μB_per_atom": 0.0, "mean_sizes_of_spin_moments_in_atomic_spheres_μB": {"V": 0.51, "Cr": 2.29}, "density_g_per_cm3": 5.21, "volume_Å3_per_atom": 13.24, "volume_above_vegards_law_percent": -0.3, "mean_nearest_neighbour_distances_Å": {"V–O": 1.92, "Cr–O": 1.98}}, "ground_state": {"method": "r²SCAN+U", "program": "dft", "energy_above_hull_meV_per_atom": 0}, "notes_on_the_results": {"notes": ["By a learned potential, Sr2CrO4 would distort in this structure and gain 1 meV per atom. Its energy and volume leave that out, while the alloy's cell was free to distort, so the mixing energy may be too low, and the departure from Vegard's law may be the distortion's.", "Among measured and predicted phases the hull is of another form of Sr2VO4 (I4/mmm), Sr3V2O8 (R-3m), SrO (Fm-3m) and SrCr2O4 (Pmmn), and lies 22 meV per atom below the end members in this structure, from which the mixing energy is taken. The alloy lies below that hull.", "The cell's spins were started in the antiferromagnetic order that was found for Sr2VO4, with its ions' orbitals filled as in the end members. No other start was tried, so a lower state may exist, and a real alloy's spins may be disordered. The mixing energy is taken from each end member's own lowest state, which for Sr2CrO4 is antiferromagnetic.", "A U can give moments to a compound with one d electron that really has none, as it does the metal SrVO₃, and VO₂, whose ions really pair. An end member here has similarly small moments, so the alloy's values may share that doubt.", "The structure is the supercell's average, in Sr2VO4's symmetry, and the atoms lie up to 0.11 Å from its sites. A learned potential took the relaxation's first steps, and DFT finished it."]}, "run_times": {"this_property": ["r²SCAN+U single point, 20 runs: from 5 s (7 atoms, 100 k-points, spin-polarised) to 1.9 min (14 atoms, 256 k-points, spin-polarised) on 4 vCPUs, summing to 7.6 min.", "r²SCAN+U single point (14 atoms, 144 k-points, spin-polarised, light settings): 7 s on 16 vCPUs (AMD EPYC).", "r²SCAN+U single point (14 atoms, 50 k-points, spin-polarised): 3 s on one H100 GPU.", "r²SCAN+U search for the lowest filling of the orbitals, 7 runs (spin-polarised, light settings): from 4 s to 21 min (both of those: 14 atoms, 3×3×3 k-mesh) on 4 vCPUs, summing to 29 min.", "r²SCAN+U relaxation, 2 runs (spin-polarised): 24 s (7 atoms, 243 k-points, 7 steps) and 77 s (14 atoms, 120 k-points, 16 steps) on 4 vCPUs (Intel Xeon).", "r²SCAN+U relaxation, 2 runs (14 atoms, spin-polarised): 4 s (120 k-points, 3 steps) and 4 s (200 k-points, 6 steps) on one H100 GPU.", "r²SCAN+U relaxation, 2 runs (14 atoms, spin-polarised): 17 s (200 k-points, 2 steps) and 40 s (120 k-points, 14 steps) on 16 vCPUs (AMD EPYC).", "r²SCAN+U single point (14 atoms, 48 k-points, spin-polarised): 49 s on 4 vCPUs (Intel Xeon Platinum 8375C).", "r²SCAN+U single point with band energies, 3 runs (14 atoms, 200 k-points, spin-polarised): from 22 s (bands at 17 k-points) to 68 s (bands at 128 k-points) on 4 vCPUs (Intel Xeon), summing to 2.1 min.", "The learned potential PET-OMat, first guess at the structure, which DFT may not use (7 atoms): 6 s on 4 vCPUs (AMD EPYC).", "r²SCAN+U single point, 15 runs: from 7 s (7 atoms, 100 k-points, spin-polarised) to 26 s (14 atoms, 144 k-points, spin-polarised, light settings) on 4 vCPUs (Intel Xeon), summing to 4.1 min.", "r²SCAN+U single point, 4 runs (spin-polarised): from 13 s (14 atoms, 144 k-points, light settings) to 15 min (112 atoms, 48 k-points) on 16 vCPUs, summing to 16 min.", "r²SCAN+U relaxation, 4 runs (spin-polarised): from 9 s (7 atoms, 400 k-points, 4 steps) to 15 min (112 atoms, 18 k-points, 8 steps) on 16 vCPUs (Intel Xeon), summing to 16 min.", "r²SCAN+U single point with band energies, 4 runs (spin-polarised): from 14 s (14 atoms, 200 k-points, bands at 36 k-points) to 39 min (112 atoms, 48 k-points, bands at 95 k-points) on 16 vCPUs (Intel Xeon), summing to 65 min.", "The learned potential PET-OMat, relaxations of the shaken end members, with the choice of their supercell (112 atoms): 55 s on 4 vCPUs (AMD EPYC).", "icet and the learned potential PET-OMat, search for a special quasirandom structure, and its relaxation to start DFT from (112 atoms): 39 s on 4 vCPUs (AMD EPYC).", "r²SCAN+U relaxation, unconverged, 3 runs (112 atoms, 18 k-points, spin-polarised, 6 steps): 24 to 43 min each on 16 vCPUs (Intel Xeon), summing to 1.8 h.", "HSE06 single point with band energies (112 atoms, 4 k-points, bands at 3 k-points, spin-polarised): 7.2 min on 32 vCPUs (Intel Xeon).", "Together these used 61 vCPU-hours and 11 s of an H100.", "Its runs, timed or not, include those on its pure end members."]}}